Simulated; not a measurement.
{"formula": "TiTaMn", "space_group": "Imma", "property": "optical response and colour of a metal", "method": {"name": "r²SCAN", "program": "dft", "known_error": "In our tests on 21 metals, its reflectance near 633 nm missed the measured one by 4 percentage points in the median, but by 19 to 28 in copper, TiN and AuAl₂, and in an earlier test by 38 in VN."}, "notes": ["The spectrum is that of independent particles, without local fields or spin–orbit coupling. The free electrons' damping isn't calculated, but taken as 0.1 eV. The transitions between bands are smeared by 0.1 eV, and their lifetimes, which would smooth peaks and dips, are left out.", "A reflectance is a flat surface's at normal incidence, and the colour is that of its mirror reflection in daylight. They and ε are means over polarisations. The film is free-standing and has that mean ε, and the sunlight is AM1.5G. The sphere is far smaller than the wavelength, and a value for a range is a mean over photon energy.", "These are the figures of the magnetic order that is given, and can change much with that order. The plasma energy and colour can be far off if the moments are false.", "The lowest plasmon is taken as the first energy at which ε₁ rises through zero with an ε₂ under 2, or under 5 if that zero is sharp. The strongest peak of energy loss can lie far higher. Over 8 eV ε₁ often grazes zero, so the plasmon can be many eV wide, and another zero could have counted. Its energy hasn't been tested against measurement.", "The remaining notes are on the crystal's structure and ground state.", "r²SCAN can give a metal moments that are too large, or that the real one lacks, and can choose the wrong order."], "values": {"unscreened_plasma_energy_of_free_electrons_eV": 3.57, "least_unscreened_plasma_energy_over_polarisations_eV": 3.0, "polarisation_of_plasmon_and_onset": "along b", "lowest_plasmon_eV": 19.0, "interband_onset_eV": null, "reflectance_percent": {"450 nm": 53, "550 nm": 58, "633 nm": 60, "650 nm": 61}, "permittivity_at_633_nm": {"ε1": -0.25, "ε2": 30}, "interband_ε2": {"0.5 eV": 45, "0.75 eV": 44, "1 eV": 44, "1.25 eV": 39, "1.5 eV": 37, "2 eV": 29, "3 eV": 20, "5 eV": 12}, "plasmonic_quality_−ε1/ε2_at_633_nm": 0.01, "colour_CIELAB": {"L*": 81, "a*": 0, "b*": 4, "C*": 4}, "sunlight_absorbed_by_an_opaque_piece_percent": 40, "daylight_through_a_10_nm_film_percent": 17, "width_of_hyperbolic_range_eV": 0.0, "absorption_of_a_small_sphere_in_water_um2_per_um3": {"400 to 700 nm": 11, "700 to 1350 nm": 3.5}, "mean_interband_ε2_from_800_to_2500_nm": 42}, "structure": {"cell": {"a": 5.161, "b": 5.394, "c": 6.923}, "sites": [["Ti", "4e", 0, 0.25, 0.6178], ["Ta", "4a", 0, 0, 0], ["Mn", "4c", 0.25, 0.25, 0.25]], "relaxed_in": "r²SCAN", "starting_structure": "a guess, made by putting other elements into a known structure and scaling its cell"}, "ground_state": {"method": "r²SCAN", "program": "dft", "energy_above_hull_meV_per_atom": 123, "magnetic_order": "ferrimagnetic"}, "notes_on_the_results": {"notes": ["The free electrons' plasma energy is 3.57 eV (3.4 along a, 4.2 along b and 3.0 along c). The plasmon is given for light polarised along b, where the crystal conducts best. That polarisation's ε₁ first rises through zero at 0.60 eV, but with an ε₂ of 48 that is too damped to count as a plasmon. The lowest zero that is sharp, or has little loss, is the plasmon at 19.00 eV.", "For light polarised along b, the ε₂ of the transitions between bands is already over 1 at 0.3 eV, the lowest energy that is looked at, so no onset is given. A clear window, in which it stays under 1 just above the plasmon, is looked for only where the plasmon lies under 5 eV.", "At 633 nm, by axis, ε is −0.51 + 27i along a, −2.8 + 27i along b and 2.5 + 35i along c. Depending on the polarisation, it reflects 59% along a, 60% along b and 61% along c, a contrast of 2 points.", "The absorption of a small sphere of it in water has no strong, clear peak between 0.5 and 5 eV, but rises to 41 μm² per μm³ by 5 eV. The sphere's plasmon needs ε₁ near −3.5 and a small ε₂.", "From 2.10 eV to 2.80 eV, ε₁ is negative for one polarisation and positive for another, and that is the widest of several such stretches. But to count as hyperbolic it has to be larger in size than ε₂ in both, and no such range is 0.05 eV wide. Within that stretch it comes nearest at 2.53 eV, where ε is 2.1 + 17i along a, 1.2 + 22i along b and −2.5 + 21i along c."]}, "run_times": {"this_property": ["r²SCAN single point with independent-particle optics (6 atoms, 10×10×10 k-mesh, 102 bands, k·p interpolation between the k-points, spin-polarised): 60 s on 16 vCPUs (AMD EPYC)."]}}